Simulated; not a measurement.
{"formula": "FeSn", "space_group": "Pmma", "property": "plasma frequency and Fermi velocity", "method": {"name": "r²SCAN", "program": "Our DFT code and BoltzTraP2 26.3.1", "known_error": "In our tests on 28 metals, its plasma frequencies missed the measured ones by 13% in the median and were mostly too high, most of all in the magnets Fe and FeSn, at 1.7 and 2.6 times the measured."}, "notes": ["BoltzTraP2 interpolated the bands from 11310 irreducible k-points. The sums over the Fermi surface are at 300 K, without spin–orbit coupling. The plasma frequency is Drude's, unscreened. All electrons are taken to have one mean free path λ, which isn't calculated. Correlations that make electrons heavier are left out.", "These are the figures of the magnetic order that is given, and can change much with that order.", "The remaining notes are on the crystal's structure and ground state.", "r²SCAN puts the magnetic metals Cr, Fe and Co too low in energy beside many of their compounds, so one that has been made can seem unstable, most of all where that element is among its competing phases. r²SCAN puts grey tin, the reference for Sn, about 0.1 eV per atom too far below white tin, the metal (against the real difference in Mehl et al., arXiv:2010.07168). So a metal's formation energy can be about 0.1 eV too high for each Sn atom, as our fit to measured intermetallics also finds, with a wide scatter. That changes its energy above the hull only where elemental Sn is a competing phase.", "r²SCAN can give a metal moments that are too large, or that the real one lacks, and can choose the wrong order."], "caution": "The crystal's structure or ground state is in some doubt; see the notes after the results.", "values": {"plasma_frequency_eV": 5.07, "rms_fermi_velocity_1e5_m_per_s": 6.11, "resistivity_times_mean_free_path_1e-16_ohm_m2": 13.4, "lowest_plasma_frequency_eV": 4.25, "highest_plasma_frequency_eV": 5.51, "resistivity_times_mean_free_path_along_best_axis_1e-16_ohm_m2": 11.9, "resistivity_times_mean_free_path_along_worst_axis_1e-16_ohm_m2": 17.5, "spin_polarisation_of_current_percent": 57}, "measured": ["Measured on FeSn (P6/mmm): plasma energy 2.38 eV (single crystal, along c).", "Measured on FeSn (P6/mmm): plasma energy 1.62 eV (in the basal plane, by optical reflectivity, on a single crystal)."], "structure": {"cell": {"a": 5.072, "b": 3.997, "c": 7.292}, "sites": [["Fe", "2a", 0, 0, 0], ["Fe", "2f", 0.25, 0.5, 0.1214], ["Sn", "2e", 0.25, 0, 0.3705], ["Sn", "2f", 0.25, 0.5, 0.7607]], "relaxed_in": "r²SCAN", "starting_structure": "a calculated one from the Open Quantum Materials Database"}, "ground_state": {"method": "r²SCAN", "program": "our DFT code", "energy_above_hull_meV_per_atom": 151, "magnetic_order": "ferromagnetic"}, "repeats": [{"of": "a sum over the Fermi surface", "report": ["Fermi surface at 300 K, on the structure that our DFT code relaxed, by BoltzTraP2 on VASP's bands in r²SCAN without spin–orbit coupling.", "The plasma frequency is 5.49 eV along b, 5.24 along a and 4.06 along c, with a root mean square of 4.97. The root-mean-square velocity is 5.99 × 10⁵ m/s.", "With one mean free path for all electrons, the resistivity times that path is 11.8 × 10⁻¹⁶ Ω m² along b, 12.5 along a and 18.5 along c, with a harmonic mean of 13.7.", "The mean plasma frequency is 4.38 eV for the majority spin and 2.35 eV for the minority spin, which add in squares. In this sum the two have 0.20 and 0.29 states per eV and atom, with root-mean-square velocities of 8.30 and 3.67 × 10⁵ m/s. With one relaxation time, the current's spin polarisation is 55%, in favour of the majority spin.", "Each run chooses its own uniform k-mesh, which here has 10,608 points, so part of any difference from another run may be the mesh's."], "run_times": {"this_calculation": ["BoltzTraP2, band interpolation and Boltzmann transport, 4 runs (8 atoms): from 19 s (15 bands, 96 irreducible k-points) to 43 s (16 bands, 1,575 irreducible k-points) on 4 vCPUs (AMD EPYC), summing to 1.9 min."]}}], "notes_on_the_results": {"notes": ["The plasma frequency is 5.51 eV along b, 5.37 along a and 4.25 along c, with a root mean square of 5.07.", "The resistivity times λ is 11.9 × 10⁻¹⁶ Ω m² along b, 12.1 along a and 17.5 along c, with a harmonic mean of 13.4.", "The mean plasma frequency is 4.50 eV for the majority spin and 2.34 eV for the minority spin, which add in squares. In these sums the two spins have 0.19 and 0.29 states per eV and atom, with root-mean-square velocities of 8.59 and 3.63 × 10⁵ m/s. With one relaxation time, the current's spin polarisation is 57%, in favour of the majority spin.", "The remaining notes are on the crystal's structure and ground state.", "Another structure of this formula, a measured one (COD 1523159) in space group P6/mmm, lies 83 meV per atom below the crystal."]}, "run_times": {"this_property": ["Our DFT code, r²SCAN single point with band energies, 35 runs (8 atoms, 640 k-points, spin-polarised): from 19 s (bands at 96 k-points) to 37 s (bands at 665 k-points) on 16 vCPUs (AMD EPYC), summing to 17 min.", "BoltzTraP2, band interpolation and Boltzmann transport, 4 runs (8 atoms): from 19 s (15 bands, 96 irreducible k-points) to 33 s (16 bands, 1,575 irreducible k-points) on 4 vCPUs (AMD EPYC), summing to 1.7 min.", "BoltzTraP2, band interpolation and Boltzmann transport, 2 runs (8 atoms, 16 bands): 1.8 min (4,199 irreducible k-points) and 9.1 min (11,310 irreducible k-points) on 32 vCPUs (AMD EPYC).", "Together these used 10 vCPU-hours."]}}